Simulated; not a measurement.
{"formula": "CaLaSn2", "space_group": "Amm2", "property": "orbital make-up of the electronic states", "method": {"name": "r²SCAN, with Löwdin's projections of the states", "program": "our DFT code", "known_error": "In our tests on 61 crystals, our DFT code and VASP agreed within 0.05 eV on a centre and 1 point on a share nine times in ten, but another choice of orbitals often changes a share by 10 to 60% of itself, and typically moves a centre by 0.1 eV, or by 0.3 for an early metal's d and 0.7 for a metal's p."}, "notes": ["Our DFT code projects the states on free atoms' orbitals, made orthogonal by Löwdin's method, and our own script averages over energy, so counts and shares are approximate.", "A shell's centre is the mean energy of the middle 80% of its filled states, over all its element's atoms, and its marks are the means around their 10% and 90% points. Its count includes its share of the bonds, so a formally empty shell has one too.", "Energies are from the Fermi level, and states are counted down to −12 eV, or −17 for La 5d, Sn 5s and Sn 5p. A shell may have gaps between its marks, so its centre is a mean and needn't be a level. Weight in a distant band can pull a mark far out, and the centre too.", "Densities of states are of both spins, and are converged to about 5%, except beside narrow peaks and in dips. Those at the Fermi level are averaged over about 0.1 eV, so beside a steep edge they take in its tail.", "The rest of the states lies in shells that aren't named, such as most elements' outer s, or in no orbital, as between the atoms. Most metals' empty p shells aren't projected on, so their neighbours' counts and shares take in part of that weight.", "The empty d shell of Ca is projected on for the shares, and not for the counts.", "The d shells of Ca and La are wide enough to take in part of the neighbours' states, so their weight in the filled states and at the Fermi level can be too high.", "The f shell of La is empty in the free atom, so its count is mixed in from other states, and its weight in the filled states and at the Fermi level depends much on the projection.", "These states are calculated without spin–orbit coupling, which would split Sn 5p."], "values": {"filled_shells": {"La 5d": {"electrons_per_atom": 2.3, "centre_eV": -1.84, "lower_mark_eV": -6.1, "upper_mark_eV": -0.2}, "La 4f": {"electrons_per_atom": 0.1, "centre_eV": -1.48, "lower_mark_eV": -4.4, "upper_mark_eV": -0.2}, "Sn 5s": {"electrons_per_atom": 1.5, "centre_eV": -7.41, "lower_mark_eV": -9.1, "upper_mark_eV": -4.7}, "Sn 5p": {"electrons_per_atom": 3.1, "centre_eV": -2.2, "lower_mark_eV": -4.8, "upper_mark_eV": -0.9}}, "states_at_the_fermi_level_per_eV_per_atom": 0.65, "mean_states_per_eV_per_atom_in_ranges_from_the_fermi_level": {"−1.5 to 0 eV": 0.47, "−0.3 to 0 eV": 0.63, "0 to 0.3 eV": 0.59, "0 to 1.5 eV": 0.73}, "shares_at_the_fermi_level_percent": {"La 5d": 42, "Sn 5p": 28, "Ca 3d": 19, "La 4f": 3, "Sn 5s": 1, "the rest": 6}, "states_at_the_fermi_level_per_eV_per_atom_of_its_element": {"Ca 3d": 0.5, "La 5d": 1.1, "La 4f": 0.084, "Sn 5s": 0.017, "Sn 5p": 0.37}}, "structure": {"cell": {"a": 4.389, "b": 4.831, "c": 11.79}, "sites": [["Ca", "2a", 0, 0, 0], ["La", "2b", 0.5, 0, 0.2705], ["Sn", "2a", 0, 0, 0.7196], ["Sn", "2b", 0.5, 0, 0.5488]], "relaxed_in": "r²SCAN", "starting_structure": "a calculated one from the Alexandria database"}, "ground_state": {"method": "r²SCAN", "program": "our DFT code", "energy_above_hull_meV_per_atom": 32, "magnetic_order": "none"}, "notes_on_the_results": {"notes": ["Within 1.5 eV of the Fermi level the density of states, per eV and atom and averaged over about 0.1 eV, is highest (1.64) at the upper end of that range. Within 1.5 eV of the Fermi level it is lowest (0.28) at −0.75 eV."]}, "run_times": {"this_property": ["Our DFT code, r²SCAN single point with density of states, 2 runs (4 atoms, 8×8×8 k-mesh, 15×15×15 k-mesh for the density of states): 25 s each on 16 vCPUs (AMD EPYC).", "Of these, the runs added for the analysis of the shells (methods run: r²SCAN) used 6.7 vCPU-minutes.", "Of these, the runs added for the analysis of the Fermi level (methods run: r²SCAN) used 6.7 vCPU-minutes.", "A calculation may also rest on runs that weren't added for it."]}}